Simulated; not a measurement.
{"material": "amorphous La₂O₃", "defect": "Tl in place of La", "method": "These results are calculated by density functional theory, in the hybrid HSE06 unless a key names another functional. The film is modelled by 6 periodic cells, with no surface, which were chosen from 9 for a low energy and a wide gap. First the learned potential PET-MAD-S 1.6 quenched them from the melt at about 400 K/ps, with springs to keep hot anions from pairing. r²SCAN then aged each by keeping whichever of over 100 local disturbances lowered it, and r²SCAN+rVV10 relaxed it to zero stress. Plain r²SCAN then relaxed its atoms once more. Each site is a random La atom of a cell. The film only relaxes about the defect, and isn't melted or annealed with it, so an impurity that was there during growth may be bonded otherwise. Our plane-wave PAW DFT code relaxed each charge at fixed volume and spin, first in r²SCAN (500 eV) from distorted starts and from the neighbouring charges' structures, and then in HSE06 (450 eV) from the best of those, at Γ. Spin–orbit coupling and zero-point motion are left out. Charged cells have Kumagai and Oba's correction, and vertical levels that of Gake et al., both in our own code, with the film's dielectric constants from perturbation theory in r²SCAN, at Γ in one to three of its cells.", "known_error": "In our tests, mostly on vacancies, H and main-group guests in oxides and nitrides, a site's thermodynamic level in HSE06 moved by 0.05 eV in VASP at the same structures (root mean square), by 0.2 in a cell four times as large, and by 0.2 with 60% more starts, which moved a mean of six sites by 0.1. Most hardly moved, and a few by 1 eV or more. Those starts moved HSE06's vertical levels by 0.4 eV, and formation energies in both HSE06 and r²SCAN by 0.2, apart from two sites in Si₃N₄. Where we compared them, HSE06's gaps of such cells lay from about 1.5 eV under measured ones (SiO₂ and AlN) to about 1 over (Nb₂O₅), so whether a level near an edge is in a real film's gap isn't settled.", "check_against_measurements": "In HSE06, eleven vertical levels in amorphous oxides were 0.9 eV from measured absorption, photoemission and detrapping energies (root mean square), which misses our bar of 0.6, though an absorption also has the attraction that these leave out. The error in a change was 1.2 eV, against 2.1 for predicting none. HSE06's thermodynamic levels in two silicate glasses failed against redox potentials in melts: under 80% of pairs were in order, and changes were worse than predicting none. A melt compensates each charge and these cells don't, and the errors follow the defect's charge, by about 1 eV for each unit.", "definitions": "A level is the Fermi level at which two relaxed charges are equal in energy, whatever barrier lies between them. A vertical level keeps the atoms of its first charge, and has no attraction between electron and hole. Each method's edges are its own highest filled and lowest empty levels of the same cell with nothing added. They can be tail states, and they and the film's own traps can lie on the miscoordinated atoms that a fast quench leaves. U is the level at which a charge gains an electron less that at which it loses one. It is given only at sites where every carrier is on or beside the defect, and the spin on the Tl changes in both steps with no bond between anions made or broken, so its mean needn't be the difference of the mean levels. A carrier counts as spread if under about half of it lies in a sphere of 15 atoms' volume. So small a cell can't hold a shallow, hydrogen-like state. A state with no unpaired electron is spin-restricted. Each method has its own state of each charge, which is the lowest that it found, except that one with a spread carrier has to be 0.7 eV lower to count, and one with a carrier trapped elsewhere 0.5 eV. Charges that weren't tried can be lower, as the film itself can trap further carriers. A bond is any contact within 0.45 Å of the covalent radii's sum that no third atom bridges at over 80°. Formation energies have the Fermi level at the method's own valence edge, and exchange atoms with hcp Tl and double hcp La. They leave out what the glass itself gained, where undoing the defect shows a gain. If the Tl held all the change, its formal valence would be the charge plus 3. An atom's spin or share is that in its Voronoi cell.", "charges_tried": ["+1", "0", "−1", "−2"], "site": "2 of 6", "place_angstrom": [4.78, 1.64, 3.23], "bonds_of_the_La_that_was_there_in_r2scan": "O at 2.31, O at 2.40, O at 2.42, O at 2.45, O at 2.50, O at 2.73 Å", "the_host_cells_atoms_by_number_of_bonds_in_r2scan": {"La": {"5": 3, "6": 22, "7": 17}, "O": {"3": 2, "4": 45, "5": 16}}, "structure_before_relaxing_made_from_the_r2scan_host": {"lattice_angstrom": [[12.335, 0.01, 0.877], [-0.002, 11.913, -0.196], [0.878, -0.191, 12.396]], "positions_angstrom": {"La1": [11.72, 5.11, 2.46], "La2": [-0.55, 11.29, 6.89], "La3": [0.9, 1.71, 1.1], "La4": [11.91, 8.24, 10.0], "La5": [2.47, 1.95, 6.88], "La6": [9.35, 4.81, 5.57], "La7": [5.28, 7.83, 4.28], "La8": [2.35, 6.82, 10.93], "La9": [1.89, 8.21, 2.51], "La10": [5.73, 7.85, 12.79], "La11": [8.53, 6.84, 8.87], "La12": [2.26, 8.27, 6.53], "La13": [7.99, 1.18, 5.45], "La14": [11.58, 1.24, 11.37], "La15": [8.39, 9.95, 6.96], "La16": [6.01, 4.24, 5.28], "La17": [12.45, 4.73, 8.74], "La18": [10.78, 10.87, 4.15], "La19": [6.68, 4.96, 1.93], "La20": [8.9, 7.6, 3.57], "La21": [12.09, 2.6, 5.4], "La22": [7.6, 1.67, 12.26], "La23": [9.28, 2.29, 2.24], "La24": [8.81, 10.61, 10.52], "La25": [5.71, 0.94, 9.25], "La26": [4.99, 11.0, 5.89], "La27": [4.18, 5.23, 8.03], "La28": [11.47, 10.15, 0.89], "La29": [1.86, 11.37, 3.78], "La30": [7.36, 10.86, 2.18], "La31": [6.46, 4.61, 10.71], "La32": [4.02, 11.33, 0.02], "La33": [5.31, 8.68, 8.92], "La34": [8.42, 8.11, 0.33], "La35": [2.36, 10.85, 9.66], "La36": [3.16, 4.82, 1.18], "La37": [2.68, 2.66, 10.33], "La38": [10.42, 4.86, 11.69], "La39": [9.26, 2.66, 8.71], "La40": [11.43, 7.8, 6.16], "La41": [2.6, 4.99, 4.57], "O42": [13.7, 0.99, 9.83], "O43": [10.68, 9.62, 11.58], "O44": [9.04, 0.3, 3.48], "O45": [5.75, 0.48, 1.49], "O46": [4.12, 3.51, 6.28], "O47": [9.9, 0.02, 6.37], "O48": [3.83, 12.54, 10.68], "O49": [4.22, 10.81, 8.15], "O50": [10.41, 9.34, 8.23], "O51": [6.82, 8.51, 2.63], "O52": [7.16, 2.91, 3.63], "O53": [9.44, 6.22, 1.58], "O54": [1.07, 9.84, 7.94], "O55": [4.53, 5.93, 11.65], "O56": [6.68, -0.18, 10.95], "O57": [13.6, 3.72, 6.82], "O58": [6.92, 11.98, 7.09], "O59": [12.28, 0.83, 3.84], "O60": [8.77, 4.7, 9.81], "O61": [4.46, 9.42, 14.0], "O62": [2.85, 0.79, 2.04], "O63": [1.49, 7.08, 4.57], "O64": [8.97, 3.46, 13.06], "O65": [13.6, 8.9, 11.7], "O66": [9.36, 6.72, 6.78], "O67": [0.82, 0.82, 5.74], "O68": [2.44, 3.52, 12.39], "O69": [7.61, 9.08, 9.07], "O70": [3.99, 6.8, 2.36], "O71": [4.2, 6.32, 5.82], "O72": [7.81, 3.28, 6.62], "O73": [9.55, 9.46, 2.18], "O74": [2.21, 4.11, 8.59], "O75": [9.97, 7.04, 10.69], "O76": [10.15, 0.45, 9.63], "O77": [0.04, 12.14, -0.8], "O78": [4.74, 3.26, 9.47], "O79": [6.17, 6.3, 8.95], "O80": [8.75, 0.69, 0.34], "O81": [6.63, 6.41, 0.06], "O82": [4.5, 4.07, 3.35], "O83": [7.11, 6.02, 4.21], "O84": [11.06, 3.02, 0.91], "O85": [7.36, 2.37, 10.06], "O86": [0.24, 6.95, 7.19], "O87": [5.2, 3.7, 0.49], "O88": [6.73, 9.67, 0.01], "O89": [1.15, 6.62, 0.94], "O90": [3.41, 9.48, 4.81], "O91": [10.41, 3.51, 3.92], "O92": [3.61, 9.33, -1.38], "O93": [6.29, -0.03, 4.3], "O94": [11.18, 3.22, 10.17], "O95": [3.25, 7.37, 8.6], "O96": [12.62, 5.98, 11.01], "O97": [12.51, -1.95, 6.03], "O98": [9.59, 9.13, 5.15], "O99": [1.11, 3.88, 2.87], "O100": [6.24, 9.04, 6.2], "O101": [10.73, 3.74, 7.1], "O102": [12.7, 9.93, 2.89], "O103": [10.87, 6.38, 4.28], "O104": [3.54, 0.73, 5.07], "Tl105": [4.78, 1.64, 3.23]}}, "gap_in_hse06_ev": 4.82, "gap_in_r2scan_ev": 3.8, "levels": [{"charges": "+1/0", "above_valence_edge_in_hse06_ev": 0.51, "below_conduction_edge_in_hse06_ev": 4.31, "above_valence_edge_in_r2scan_ev": -0.01, "notes_on_hse06": ["Here a carrier lies mainly on the film's atoms beyond the defect's first neighbours at charge +1, in a trap that the film has anyway or that the defect made."]}, {"charges": "0/−1", "above_valence_edge_in_hse06_ev": 2.74, "below_conduction_edge_in_hse06_ev": 2.08, "above_valence_edge_in_r2scan_ev": 1.93}, {"charges": "−1/−2", "above_valence_edge_in_hse06_ev": 1.94, "below_conduction_edge_in_hse06_ev": 2.88, "above_valence_edge_in_r2scan_ev": 1.18}, {"charges": "0/−2", "above_valence_edge_in_hse06_ev": 2.34, "below_conduction_edge_in_hse06_ev": 2.48, "above_valence_edge_in_r2scan_ev": 1.55}], "vertical_levels": [{"from_charge": "0", "to_charge": "−1", "above_valence_edge_in_hse06_ev": 4.36, "below_conduction_edge_in_hse06_ev": 0.47}, {"from_charge": "−1", "to_charge": "0", "above_valence_edge_in_hse06_ev": 1.15, "below_conduction_edge_in_hse06_ev": 3.67}, {"from_charge": "−1", "to_charge": "−2", "above_valence_edge_in_hse06_ev": 3.33, "below_conduction_edge_in_hse06_ev": 1.49}, {"from_charge": "−2", "to_charge": "−1", "above_valence_edge_in_hse06_ev": 0.66, "below_conduction_edge_in_hse06_ev": 4.16}], "u_by_charge_in_hse06_ev": {"−1": -0.8}, "states_in_hse06": [{"charge": "+1", "unpaired_electrons": 1, "carriers": "some trapped elsewhere in the film", "lowest_of_the_charges_tried_at_fermi_levels": "below 0.51 eV", "formation_energy_in_r2scan_ev": 7.3, "correction_included_in_hse06_ev": 0.02, "bonds_of_the_added_Tl": "O at 2.14, O at 2.15, O at 2.24, O at 2.29, O at 2.49 Å", "atoms_with_most_spin": [{"atom": "O88", "spin": 0.55, "from_the_added_atom_angstrom": 4.9, "bonds": "La at 2.41, La at 2.43, La at 2.56, La at 2.59 Å"}, {"atom": "O51", "spin": 0.43, "from_the_added_atom_angstrom": 5.6, "bonds": "La at 2.44, La at 2.59, La at 2.69, La at 2.81, La at 2.88 Å"}], "other_minima": [{"uncorrected_energy_over_this_in_hse06_ev": 0.11, "unpaired_electrons": 1}, {"uncorrected_energy_over_this_in_hse06_ev": 0.31, "unpaired_electrons": 1}, {"uncorrected_energy_over_this_in_hse06_ev": 0.76, "unpaired_electrons": 1, "carriers": "on or beside the defect"}], "unpaired_electrons_tried_in_either_method": [1], "starts": {"HSE06": 5, "r²SCAN": 15}, "largest_force_ev_per_angstrom": 0.028, "relaxed_positions_of_atoms_that_moved_over_0.15_angstrom": {"La1": [11.87, 4.86, 2.5], "La2": [-0.4, 11.36, 6.81], "La3": [1.09, 1.48, 1.09], "La5": [2.66, 2.07, 6.9], "La7": [5.14, 7.8, 4.38], "La9": [1.48, 8.17, 2.48], "La10": [5.29, 7.71, 12.93], "La13": [8.22, 1.04, 5.6], "La14": [11.67, 1.45, 11.37], "La15": [8.23, 9.57, 6.77], "La16": [6.13, 4.02, 5.17], "La18": [10.96, 10.92, 4.16], "La19": [6.63, 5.2, 1.77], "La20": [8.92, 7.58, 3.37], "La21": [12.11, 2.43, 5.49], "La24": [8.96, 10.84, 10.01], "La25": [5.81, 0.8, 9.43], "La26": [5.12, 10.95, 6.1], "La28": [11.08, 10.27, 0.72], "La29": [2.23, 11.37, 3.82], "La30": [7.34, 10.83, 2.49], "La32": [4.11, 11.23, 0.18], "La34": [8.0, 8.24, 0.07], "La36": [3.11, 4.69, 1.13], "La37": [2.84, 2.67, 10.33], "O42": [13.95, 1.09, 9.89], "O43": [10.38, 9.69, 11.35], "O45": [5.83, 0.51, 1.77], "O46": [4.15, 3.73, 6.21], "O47": [10.44, 0.62, 6.21], "O48": [3.85, 12.47, 10.94], "O49": [4.34, 10.83, 8.33], "O50": [10.32, 9.65, 8.15], "O51": [6.52, 8.37, 2.45], "O52": [7.07, 2.41, 3.86], "O53": [8.86, 6.42, 1.34], "O55": [4.3, 5.72, 11.53], "O56": [6.79, -0.32, 11.16], "O58": [7.25, 11.83, 7.44], "O59": [12.59, 0.69, 3.9], "O61": [4.04, 9.43, 14.2], "O62": [3.02, 0.77, 2.09], "O64": [8.87, 3.53, 13.2], "O65": [13.37, 8.98, 11.65], "O66": [9.23, 6.9, 6.72], "O67": [1.19, 0.77, 5.75], "O68": [2.35, 3.32, 12.47], "O69": [7.65, 8.96, 9.17], "O70": [3.82, 6.63, 2.52], "O71": [3.93, 6.5, 5.84], "O73": [9.15, 9.4, 1.87], "O76": [10.45, 0.6, 9.51], "O78": [4.84, 3.08, 9.34], "O80": [8.94, 0.92, 0.24], "O81": [6.26, 6.53, -0.09], "O82": [4.51, 3.9, 3.26], "O84": [10.88, 3.31, 0.91], "O85": [7.51, 2.2, 10.16], "O86": [0.12, 7.04, 7.16], "O88": [6.11, 9.64, 0.59], "O90": [3.55, 9.57, 4.99], "O92": [3.47, 9.25, -1.23], "O93": [7.02, -1.0, 4.95], "O94": [11.21, 3.37, 10.13], "O97": [12.64, -2.0, 5.9], "O98": [9.66, 9.16, 4.99], "O100": [6.01, 8.81, 6.54], "O101": [10.79, 3.92, 7.15], "O102": [12.16, 9.61, 2.65], "O103": [10.79, 6.38, 4.13], "O104": [4.03, 0.8, 5.03]}}, {"charge": "0", "unpaired_electrons": 0, "lowest_of_the_charges_tried_at_fermi_levels": "above 0.51 eV and below 2.34 eV", "formation_energy_in_r2scan_ev": 7.29, "bonds_of_the_added_Tl": "O at 2.15, O at 2.18, O at 2.23, O at 2.27, O at 2.34 Å", "other_minima": [{"uncorrected_energy_over_this_in_hse06_ev": 0.35, "unpaired_electrons": 0}], "unpaired_electrons_tried_in_either_method": [0], "starts": {"HSE06": 3, "r²SCAN": 10}, "largest_force_ev_per_angstrom": 0.012, "relaxed_positions_of_atoms_that_moved_over_0.15_angstrom": {"La1": [12.01, 4.7, 2.46], "La2": [-0.42, 11.38, 6.79], "La3": [1.28, 1.22, 0.98], "La4": [11.69, 8.31, 9.98], "La5": [2.65, 2.12, 6.99], "La6": [9.47, 4.89, 5.41], "La7": [5.07, 7.88, 4.48], "La8": [2.14, 6.94, 10.89], "La9": [0.98, 8.16, 2.5], "La10": [4.92, 7.64, 13.13], "La11": [8.39, 6.69, 8.82], "La13": [8.26, 0.97, 5.72], "La14": [11.7, 1.53, 11.32], "La15": [8.08, 9.22, 6.3], "La16": [6.14, 3.84, 5.2], "La18": [11.01, 11.0, 4.12], "La19": [6.57, 5.22, 1.81], "La20": [9.26, 7.74, 3.04], "La21": [12.18, 2.44, 5.49], "La22": [7.71, 1.56, 12.4], "La24": [8.81, 10.83, 9.58], "La25": [5.72, 0.76, 9.56], "La26": [5.08, 11.01, 6.33], "La28": [10.61, 10.45, 0.58], "La29": [2.29, 11.32, 3.91], "La30": [7.19, 10.69, 2.7], "La31": [6.29, 4.42, 10.64], "La32": [4.2, 11.12, 0.26], "La33": [5.27, 8.61, 9.18], "La34": [7.54, 8.36, -0.26], "La35": [2.23, 10.89, 9.85], "La36": [3.17, 4.54, 1.14], "La37": [2.84, 2.89, 10.41], "La38": [10.34, 4.99, 11.76], "O42": [13.92, 1.17, 10.0], "O43": [10.17, 9.75, 11.15], "O44": [9.15, 0.17, 3.42], "O45": [5.9, 0.43, 1.76], "O46": [4.1, 3.8, 6.24], "O47": [10.53, 0.65, 6.16], "O48": [3.73, 12.42, 11.2], "O49": [4.29, 10.82, 8.53], "O50": [10.2, 9.6, 7.97], "O51": [7.2, 8.48, 3.98], "O52": [7.0, 2.09, 4.0], "O53": [8.49, 6.56, 1.13], "O55": [3.93, 5.09, 11.13], "O56": [6.76, -0.41, 11.23], "O58": [7.29, 11.78, 7.71], "O59": [12.71, 0.62, 3.86], "O60": [8.58, 4.66, 9.87], "O61": [3.58, 9.35, 14.4], "O62": [3.16, 0.61, 2.18], "O64": [8.81, 3.47, 13.27], "O65": [13.15, 9.05, 11.67], "O66": [9.15, 6.92, 6.61], "O67": [1.18, 0.78, 5.82], "O68": [2.3, 3.18, 12.66], "O69": [7.56, 8.74, 9.65], "O70": [4.24, 6.46, 2.66], "O71": [3.87, 6.57, 5.97], "O72": [7.98, 3.21, 6.56], "O73": [8.67, 9.45, 1.51], "O75": [9.82, 6.99, 10.6], "O76": [10.47, 0.64, 9.44], "O77": [-0.13, 12.14, -0.8], "O78": [4.78, 2.92, 9.23], "O80": [9.12, 0.92, 0.33], "O81": [5.82, 6.51, -0.08], "O82": [4.54, 3.77, 3.26], "O83": [7.48, 5.34, 4.06], "O84": [10.81, 3.45, 0.85], "O85": [7.49, 2.16, 10.2], "O86": [0.08, 7.06, 7.2], "O87": [5.11, 3.56, 0.32], "O88": [5.69, 9.38, 1.06], "O89": [1.47, 6.53, 0.92], "O90": [3.58, 9.65, 5.13], "O91": [10.58, 3.38, 3.9], "O92": [3.28, 9.13, -1.14], "O93": [6.98, -0.89, 5.21], "O94": [11.13, 3.45, 10.11], "O95": [3.12, 7.43, 8.72], "O96": [12.51, 6.1, 11.03], "O97": [12.66, -2.03, 5.78], "O98": [9.82, 9.19, 4.9], "O99": [1.28, 3.87, 2.98], "O100": [5.85, 8.8, 6.75], "O101": [10.78, 3.94, 7.12], "O102": [11.42, 9.25, 2.5], "O103": [10.98, 6.39, 4.05], "O104": [4.06, 0.8, 5.18]}}, {"charge": "−1", "unpaired_electrons": 1, "carriers": "on or beside the defect", "formation_energy_in_r2scan_ev": 9.21, "correction_included_in_hse06_ev": 0.08, "bonds_of_the_added_Tl": "O at 2.23, O at 2.28, O at 2.29, O at 2.54 Å", "atoms_with_most_spin": [{"atom": "Tl105", "spin": 0.32}, {"atom": "O82", "spin": 0.25, "from_the_added_atom_angstrom": 2.3, "bonds": "Tl at 2.28, La at 2.48, La at 2.57, La at 2.60, La at 2.75 Å"}, {"atom": "O45", "spin": 0.14, "from_the_added_atom_angstrom": 2.3, "bonds": "Tl at 2.29, La at 2.35, La at 2.36, La at 2.46 Å"}, {"atom": "O104", "spin": 0.14, "from_the_added_atom_angstrom": 2.5, "bonds": "La at 2.33, La at 2.42, La at 2.44, Tl at 2.54 Å"}], "other_minima": [{"uncorrected_energy_over_this_in_hse06_ev": 0.11, "unpaired_electrons": 1}], "unpaired_electrons_tried_in_either_method": [1], "starts": {"HSE06": 2, "r²SCAN": 18}, "largest_force_ev_per_angstrom": 0.017, "relaxed_positions_of_atoms_that_moved_over_0.15_angstrom": {"La1": [12.08, 4.77, 2.45], "La2": [-0.47, 11.34, 6.75], "La3": [1.3, 1.22, 0.98], "La4": [11.71, 8.3, 9.97], "La5": [2.63, 2.1, 7.01], "La6": [9.38, 4.81, 5.31], "La7": [5.35, 7.67, 4.59], "La8": [2.19, 6.99, 10.89], "La9": [1.05, 8.21, 2.51], "La10": [4.97, 7.66, 13.19], "La11": [8.39, 6.71, 8.77], "La13": [8.38, 1.21, 5.44], "La14": [11.74, 1.54, 11.21], "La15": [8.17, 9.46, 6.36], "La16": [6.1, 3.89, 5.19], "La18": [11.06, 11.01, 4.08], "La19": [6.64, 5.12, 1.84], "La20": [9.28, 7.83, 3.06], "La21": [12.22, 2.49, 5.46], "La22": [7.75, 1.56, 12.38], "La23": [9.4, 2.34, 2.16], "La24": [8.8, 10.84, 9.67], "La25": [5.69, 0.72, 9.57], "La26": [5.12, 10.94, 6.33], "La27": [4.1, 5.35, 8.07], "La28": [10.62, 10.48, 0.56], "La29": [2.32, 11.32, 3.97], "La30": [7.19, 10.71, 2.68], "La31": [6.32, 4.41, 10.63], "La32": [4.21, 11.13, 0.3], "La33": [5.31, 8.62, 9.21], "La34": [7.58, 8.31, -0.25], "La35": [2.23, 10.89, 9.84], "La36": [3.23, 4.59, 1.15], "La37": [2.84, 2.93, 10.44], "O42": [13.93, 1.18, 10.01], "O43": [10.2, 9.7, 11.17], "O44": [9.19, 0.22, 3.33], "O45": [5.96, 0.45, 1.72], "O46": [4.1, 3.79, 6.26], "O47": [10.48, 0.64, 6.09], "O48": [3.75, 12.4, 11.2], "O49": [4.26, 10.79, 8.52], "O50": [10.14, 9.58, 7.99], "O51": [7.29, 8.73, 3.99], "O52": [7.8, 2.91, 3.83], "O53": [8.54, 6.53, 1.21], "O55": [3.95, 5.1, 11.11], "O56": [6.75, -0.4, 11.25], "O58": [7.25, 11.47, 7.88], "O59": [12.74, 0.64, 3.86], "O60": [8.55, 4.68, 9.81], "O61": [3.58, 9.42, 14.34], "O62": [3.16, 0.61, 2.21], "O63": [1.32, 7.07, 4.57], "O65": [13.18, 9.09, 11.67], "O66": [9.2, 6.84, 6.58], "O67": [1.09, 0.8, 5.84], "O68": [2.38, 3.19, 12.7], "O69": [7.58, 8.7, 9.81], "O70": [4.11, 6.55, 2.71], "O71": [3.84, 6.57, 6.03], "O73": [8.7, 9.47, 1.5], "O75": [9.83, 6.96, 10.58], "O76": [10.49, 0.64, 9.38], "O77": [-0.14, 12.19, -0.79], "O78": [4.78, 2.91, 9.26], "O80": [9.14, 0.9, 0.18], "O81": [5.84, 6.45, 0.03], "O82": [4.6, 3.93, 3.23], "O83": [6.97, 5.77, 4.26], "O84": [10.92, 3.55, 0.75], "O85": [7.5, 2.11, 10.16], "O86": [0.09, 7.07, 7.18], "O87": [5.16, 3.55, 0.34], "O88": [5.74, 9.39, 1.06], "O89": [1.47, 6.56, 0.91], "O90": [3.66, 9.58, 5.12], "O91": [10.71, 3.42, 3.84], "O92": [3.3, 9.09, -1.13], "O93": [7.04, -0.61, 5.21], "O94": [11.13, 3.47, 10.04], "O95": [3.15, 7.46, 8.73], "O96": [12.53, 6.15, 11.01], "O97": [12.73, -2.03, 5.73], "O98": [9.9, 9.22, 4.95], "O99": [1.34, 3.91, 2.97], "O100": [6.01, 8.72, 6.77], "O101": [10.74, 3.94, 6.98], "O102": [11.43, 9.24, 2.5], "O103": [10.91, 6.36, 4.04], "O104": [3.91, 0.71, 5.46]}}, {"charge": "−2", "unpaired_electrons": 0, "carriers": "on or beside the defect", "lowest_of_the_charges_tried_at_fermi_levels": "above 2.34 eV", "formation_energy_in_r2scan_ev": 10.39, "correction_included_in_hse06_ev": 0.31, "bonds_of_the_added_Tl": "O at 2.41, O at 2.47, La at 3.35 Å", "other_minima": [{"uncorrected_energy_over_this_in_hse06_ev": 0.07, "unpaired_electrons": 0}], "unpaired_electrons_tried_in_either_method": [0, 2], "starts": {"HSE06": 2, "r²SCAN": 16}, "largest_force_ev_per_angstrom": 0.025, "relaxed_positions_of_atoms_that_moved_over_0.15_angstrom": {"La16": [5.99, 4.05, 5.13], "O52": [7.58, 3.13, 3.64], "O62": [2.73, 0.67, 2.04], "O66": [9.46, 6.55, 6.83], "O68": [2.53, 3.41, 12.48], "O70": [3.87, 6.95, 2.32], "O71": [3.99, 6.46, 5.92], "O80": [8.76, 0.78, 0.21], "O82": [4.66, 4.58, 3.35], "O83": [7.17, 6.01, 4.38], "O84": [11.0, 3.24, 0.82], "O91": [10.55, 3.49, 3.87], "O93": [6.57, -0.49, 4.52], "O100": [6.2, 8.9, 6.35], "O102": [12.57, 9.88, 2.81], "O104": [3.45, 0.55, 5.41]}}]}